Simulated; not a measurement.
{"formula": "Bi4SbS7", "space_group": "Cm", "property": "Bader charges", "method": {"name": "r²SCAN+rVV10, with Bader's analysis of the density", "program": "our DFT code", "known_error": "In our tests on over 100 crystals, our DFT code's and VASP's mean charges of an element differed by 0.01 e in the median, and by about 0.3 e at most, in perchlorates, where our DFT code's match a calculation with all the electrons."}, "notes": ["Sites are numbered by element in the order of the structure's list, and are given only where an element's atoms differ by 0.05 e or more.", "A Bader charge is not an oxidation state: in a salt it's usually smaller, and in an alloy it also counts how the atoms share the space.", "Our own script averages the atoms' charges, and gives any maximum of the density on a bond between two like atoms of a non-metal or metalloid to those atoms.", "Electrons between the atoms, as in an electride, count as an atom's unless the density has a maximum there.", "The values leave out spin–orbit coupling."], "structure": {"cell": {"a": 13.025, "b": 4.12, "c": 11.749, "beta": 104.81}, "sites": [["Bi", "2a", 0, 0, 0], ["Bi", "2a", 0.1114, 0, 0.4412], ["Bi", "2a", 0.3122, 0, 0.1821], ["Bi", "2a", 0.6869, 0, 0.8253], ["Sb", "2a", 0.8709, 0, 0.5625], ["S", "2a", 0.0463, 0, 0.7834], ["S", "2a", 0.2692, 0, 0.645], ["S", "2a", 0.344, 0, 0.9601], ["S", "2a", 0.4949, 0, 0.5039], ["S", "2a", 0.6564, 0, 0.0486], ["S", "2a", 0.7351, 0, 0.3633], ["S", "2a", 0.9538, 0, 0.2198]], "relaxed_in": "r²SCAN+rVV10", "starting_structure": "a calculated one from the Alexandria database"}, "values": {"mean_charges_e": {"Bi": 1.29, "Sb": 1.21, "S": -0.91}, "charges_of_unlike_sites_e": {"S1": -0.88, "S2": -0.91, "S3": -0.91, "S4": -0.93, "S5": -0.92, "S6": -0.93, "S7": -0.9}, "mean_basin_volumes_Å3": {"Bi": 23.1, "Sb": 21.1, "S": 27.3}}, "ground_state": {"method": "r²SCAN+rVV10", "program": "our DFT code", "energy_above_hull_meV_per_atom": 87, "magnetic_order": "none"}, "notes_on_the_results": {"notes": ["The remaining notes are on the crystal's structure and ground state.", "The ground state's Fermi level lies about 0.7 eV above a gap of about 0.7 eV, with 1 electron between them for every 12 atoms."]}, "run_times": {"this_property": ["Our DFT code, r²SCAN+rVV10 single point with Bader charges (12 atoms, 400 k-points): 32 s on 16 vCPUs (AMD EPYC)."]}}